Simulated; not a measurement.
{"formula": "Y2PdAuGa4", "space_group": "Amm2", "property": "plasma frequency and Fermi velocity", "method": {"name": "r²SCAN", "program": "The DFT code and BoltzTraP2 26.3.1", "known_error": "In our tests on 28 metals, its plasma frequencies missed the measured ones by 13% in the median and were mostly too high, most of all in the magnets Fe and FeSn, at 1.7 and 2.6 times the measured."}, "notes": ["BoltzTraP2 interpolated the bands from 240 irreducible k-points. The sums over the Fermi surface are at 300 K, without spin–orbit coupling. The plasma frequency is Drude's, unscreened. All electrons are taken to have one mean free path λ, which isn't calculated. Correlations that make electrons heavier are left out."], "values": {"plasma_frequency_eV": 3.44, "rms_fermi_velocity_1e5_m_per_s": 5.78, "resistivity_times_mean_free_path_1e-16_ohm_m2": 26.2, "lowest_plasma_frequency_eV": 2.77, "highest_plasma_frequency_eV": 3.81, "resistivity_times_mean_free_path_along_best_axis_1e-16_ohm_m2": 20.7, "resistivity_times_mean_free_path_along_worst_axis_1e-16_ohm_m2": 36.3}, "structure": {"cell": {"a": 6.585, "b": 4.447, "c": 10.182}, "sites": [["Y", "2a", 0, 0, 0], ["Y", "2b", 0.5, 0, 0.1786], ["Pd", "2a", 0, 0, 0.2901], ["Au", "2b", 0.5, 0, 0.8863], ["Ga", "4c", 0.1932, 0, 0.7117], ["Ga", "4c", 0.2983, 0, 0.4637]], "relaxed_in": "r²SCAN", "starting_structure": "a calculated one from the Open Quantum Materials Database"}, "ground_state": {"method": "r²SCAN", "program": "dft", "energy_above_hull_meV_per_atom": 7, "magnetic_order": "none"}, "notes_on_the_results": {"notes": ["The plasma frequency is 3.81 eV along b, 3.66 along c and 2.77 along a, with a root mean square of 3.44. On their own k-mesh, these sums have 0.25 states per eV and atom at the Fermi level.", "The resistivity times λ is 20.7 × 10⁻¹⁶ Ω m² along b, 25.8 along c and 36.3 along a, with a harmonic mean of 26.2."]}, "run_times": {"this_property": ["r²SCAN single point with band energies (8 atoms, 288 k-points, bands at 108 k-points): 29 s on 4 vCPUs (AMD EPYC).", "r²SCAN single point with band energies, 2 runs (8 atoms, 288 k-points): 16 s (bands at 240 k-points) and 20 s (bands at 320 k-points) on 16 vCPUs (AMD EPYC).", "BoltzTraP2, band interpolation and Boltzmann transport, 2 runs (8 atoms, 6 bands): 6 s (108 irreducible k-points) and 10 s (240 irreducible k-points) on 4 vCPUs (AMD EPYC).", "Together these used 13 vCPU-minutes."]}}